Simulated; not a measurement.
{"material": "amorphous Ti₈₅Pb₁₅ oxide", "nominal_atomic_percent": {"O": 64.91, "Pb": 5.26, "Ti": 29.82}, "how_its_cells_were_made": "The learned potential PET-MAD-S 1.6 cooled 6 melts of about 101 atoms (starting temperature 3000 to 3200 K) at 67 to 71 K/ps, with its pressure corrected to DFT's, to 45% of their starting temperature, and then to 300 K in a few ps. VASP, in r²SCAN+rVV10 without spin, then relaxed each glass's atoms and volume at 0 K. Springs kept the hot anions from pairing. So fast a quench leaves more disorder than a real glass has, and the composition may really crystallise or unmix.", "cell": "Number 6 of 6. One cell's values scatter about the glass's.", "atoms_in_the_cell": {"O": 66, "Pb": 6, "Ti": 30}, "structure": {"method": "A learned potential's quench, last relaxed in r²SCAN+rVV10 by our DFT code.", "cubic_cell_side_angstrom": 10.713, "positions_angstrom": {"O": [[6.25, 2.91, 3.04], [5.09, 3.05, 7.02], [5.14, 9.11, 5.76], [1.28, 9.14, 1.35], [9.81, 10.19, 6.43], [7.7, 8.59, 10.03], [10.28, 2.16, 9.93], [6.21, 0.61, 6.73], [7.42, 9.35, 7.47], [4.19, 8.55, 3.64], [6.42, 9.86, 2.33], [4.88, 10.67, 8.84], [2.38, 4.51, 5.22], [5.52, 6.68, 0.55], [8.52, 5.21, 4.5], [5.38, 0.58, 4.13], [8.19, 1.84, 5.33], [9.51, 7.54, 7.77], [1.22, 0.1, 7.95], [2.52, 3.52, 7.31], [9.8, 7.94, 5.08], [1.4, 8.38, 6.58], [6.15, 5.43, 2.71], [3.08, 6.96, 5.63], [1.37, 5.74, 7.64], [0.31, 5.73, 5.01], [10.55, 3.25, 4.74], [5.7, 7.85, 8.43], [9.87, 7.98, 0.25], [7.76, 9.91, 4.77], [8.21, 1.25, 2.5], [7.88, 3.19, 0.24], [1.29, 4.75, 2.79], [1.45, 2.22, 1.31], [10.36, 0.26, 0.94], [3.64, 8.21, 1.35], [3.51, 8.96, 7.56], [2.51, 10.23, 10.2], [3.78, 3.59, 1.88], [2.65, 0.22, 2.32], [6.43, 7.58, 3.67], [3.48, 0.74, 6.53], [1.34, 6.68, 0.69], [9.74, 6.09, 2.29], [4.16, 2.9, 4.68], [7.5, 6.69, 6.27], [1.43, 7.6, 3.3], [7.99, 0.52, 0.01], [7.11, 5.95, 9.11], [9.77, 4.89, 7.04], [9.92, 10.09, 9.1], [3.7, 5.91, 3.11], [9.54, 8.95, 2.64], [3.45, 7.1, 9.56], [8.53, 1.42, 7.92], [5.43, 5.05, 5.13], [4.85, 4.34, 9.79], [4.04, 5.59, 7.73], [2.01, 4.33, 10.23], [1.2, 7.99, 9.02], [5.43, 1.19, 0.94], [3.22, 1.96, 9.29], [9.62, 3.26, 2.39], [10.42, 0.53, 4.01], [0.21, 2.61, 7.23], [2.2, 9.83, 4.56]], "Pb": [[1.95, 1.43, 4.35], [7.7, 5.43, 0.89], [10.62, 5.96, 9.46], [7.89, 3.54, 6.95], [6.15, 2.1, 9.71], [5.53, 9.51, 0.19]], "Ti": [[0.81, 4.18, 6.43], [7.62, 7.69, 8.47], [9.04, 1.9, 0.73], [2.23, 8.04, 10.67], [9.32, 1.96, 3.91], [3.24, 8.8, 5.65], [2.05, 6.07, 4.2], [6.03, 9.47, 4.05], [0.15, 9.11, 7.61], [9.52, 9.54, 4.33], [4.89, 1.56, 5.83], [2.57, 7.1, 7.8], [9.37, 6.48, 6.05], [4.91, 4.02, 3.29], [10.64, 7.63, 1.87], [10.18, 4.67, 3.44], [8.05, 0.22, 6.58], [9.19, 9.73, 10.67], [1.5, 0.36, 0.86], [3.22, 3.78, 9.01], [5.49, 9.51, 7.53], [4.0, 4.35, 6.27], [2.11, 3.86, 1.35], [6.87, 6.04, 4.61], [5.23, 6.15, 9.47], [2.58, 9.12, 2.79], [6.32, 1.13, 2.47], [4.91, 7.02, 2.41], [3.01, 0.33, 8.51], [10.38, 1.33, 8.37]]}}, "density": {"method": "The volume that VASP's r²SCAN+rVV10 gave after the learned potential's quench.", "known_error": "It was 4% from the measured density (root mean square) in 45 oxide glasses and dense films.", "g_per_cm3": 5.04}, "thermal_conductivity": {"method": "Calculated by the harmonic theory of Allen and Feldman, in r²SCAN+rVV10 without spin, by our plane-wave PAW DFT code. That relaxed the cell's atoms again at its volume, to 0.003 eV/Å, and found its force constants by perturbation theory, at 500 eV and Γ. They were interpolated to 4×4×4 wavevectors, with the long-ranged forces of the Born charges. A mode's diffusivity sums its couplings to the others by the heat flux, and we gave that sum's delta function a Gaussian's standard deviation of 1.1 meV, which is four spacings of the lower half of the modes. The modes have Bose–Einstein statistics, and the structure is frozen at every temperature. Anharmonicity, the long free paths of sound waves, any electrons' heat and a film's interfaces are left out.", "known_error": "It usually reads low, and it failed its check on films. For about 55 bulk oxide glasses at room temperature, it gave a median 0.8 of the measured value, and 0.65 to 1.1 for eight in ten. About a quarter of those were measured as diffusivities, which we multiplied by our own heat capacities. For 19 oxide and nitride films the median was 0.8 too, but that range was 0.5 to 1.6, and it predicted the changes between one laboratory's films no better than assuming none. In–Zn and In–Ga–Zn oxides read 0.45 to 0.75, and no oxide of Hf or Zr could be checked. Other temperatures are nearly unchecked, and the cold values can be much lower still, as Si₃N₄'s was at 100 K.", "at_300_k_w_per_m_k": 1.03, "along_x_y_and_z_at_300_k_w_per_m_k": [0.959, 1.08, 1.05], "by_temperature_w_per_m_k": {"100 K": 0.444, "150 K": 0.667, "200 K": 0.831, "250 K": 0.948, "300 K": 1.03, "400 K": 1.13, "500 K": 1.19, "600 K": 1.23}}, "dielectric_response": {"method": "Perturbation theory in r²SCAN+rVV10 by our DFT code, on a shifted 2×2×2 mesh, with the ions' part from the harmonic modes at Γ. One soft mode can dominate that part in a cell.", "known_error": "These weren't themselves checked against measurements. In 356 oxide cells both constants were a median 2% above those of a method in VASP, whose static constant erred by about 25% against measured oxides. That one was 1.6 to 1.8 times too high for five of nine films with much La or Zr, and only 0.4 to 0.6 of the four highest measured constants, those of Nb₂O₅, SrTa₂O₆, LaLuO₃ and a bismuth borate.", "electronic_dielectric_constant": 5.72, "static_dielectric_constant": 34.2, "mean_born_charges_e": {"O": -2.74, "Pb": 3.43, "Ti": 5.33}}, "run_times": ["r²SCAN+rVV10 relaxation, perturbation theory with a field and Allen–Feldman sums in our DFT code (102 atoms): 604 s on 16 vCPUs (AMD EPYC)."]}